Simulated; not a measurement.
{"formula": "RbFeCl4", "space_group": "Pnma", "property": "orbital make-up of the electronic states", "method": {"name": "r²SCAN+U+rVV10 (U = 2.5 eV on Fe), with Löwdin's projections of the states", "program": "our DFT code", "known_error": "In our tests on eleven compounds of Cr to Ni, VASP's U, which acts on other orbitals than our DFT code's, gave the d states 1 to 9 points more of the valence edge, in one made the lowest empty state another band's, and moved the d states' centre up by up to 0.4 eV and the anion's p down by up to 0.6 in the five where those were compared, while another choice of orbitals often changes a share by 10 to 60% of itself."}, "notes": ["Our DFT code projects the states on free atoms' orbitals, made orthogonal by Löwdin's method, and our own script averages over energy, so counts and shares are approximate.", "A shell's centre is the mean energy of the middle 80% of its filled states, over all its element's atoms, and its marks are the means around their 10% and 90% points. Its count includes its share of the bonds, so a formally empty shell has one too.", "Energies are from the valence-band top, and states are counted down to −12 eV, or −17 for Rb 4p and Cl 3p. A shell may have gaps between its marks, so its centre is a mean and needn't be a level. Weight in a distant band can pull a mark far out, and the centre too.", "The U lowers the filled states of the shell that it acts on and raises the empty ones, so these figures depend on its size.", "The shares of the highest filled and the lowest empty state are means over any states that are degenerate with them. Those within 0.3 eV can differ, since a flatter band nearby can outweigh that state.", "The rest of the states lies in shells that aren't named, such as most elements' outer s, or in no orbital, as between the atoms. Most metals' empty p shells aren't projected on, so their neighbours' counts and shares take in part of that weight.", "These states are calculated without spin–orbit coupling, which would split Rb 4p.", "The remaining notes are on the crystal's structure and ground state.", "In our tests on five chlorides and bromides, the gap in r²SCAN with a U was up to 1.5 eV too narrow.", "r²SCAN+U+rVV10 can choose the wrong magnetic order, or give one to a crystal that really has none."], "values": {"filled_shells": {"Rb 4p": {"electrons_per_atom": 6.0, "centre_eV": -8.53, "lower_mark_eV": -8.6, "upper_mark_eV": -8.5}, "Fe 3d": {"electrons_per_atom": 5.8, "centre_eV": -5.11, "lower_mark_eV": -5.8, "upper_mark_eV": -1.3}, "Cl 3p": {"electrons_per_atom": 5.6, "centre_eV": -1.33, "lower_mark_eV": -2.9, "upper_mark_eV": -0.3}}, "shares_within_0.3_eV_of_the_valence_band_top_percent": {"Cl 3p": 93, "Fe 3d": 6, "the rest": 1}, "shares_within_0.3_eV_of_the_conduction_band_bottom_percent": {"Fe 3d": 79, "Cl 3p": 19, "the rest": 3}, "shares_of_the_highest_filled_state_percent": {"Cl 3p": 92, "Fe 3d": 7, "the rest": 1}, "shares_of_the_lowest_empty_state_percent": {"Fe 3d": 87, "Cl 3p": 11, "the rest": 2}}, "structure": {"cell": {"a": 10.958, "b": 7.025, "c": 9.267}, "sites": [["Rb", "4c", 0.1848, 0.25, 0.1882], ["Fe", "4c", 0.0682, 0.25, 0.6886], ["Cl", "4c", 0.2364, 0.25, 0.5585], ["Cl", "4c", 0.4005, 0.25, 0.9421], ["Cl", "8d", 0.0739, -0.0021, 0.8303]], "relaxed_in": "r²SCAN+U+rVV10 (U = 2.5 eV on Fe)", "starting_structure": "a measured one from the Crystallography Open Database"}, "ground_state": {"method": "r²SCAN+U+rVV10", "program": "our DFT code", "energy_above_hull_meV_per_atom": 0, "magnetic_order": "antiferromagnetic"}, "notes_on_the_results": {"notes": ["The highest energy at which Rb 4p holds most of the states is −8.46 eV, and the next band begins 2.60 eV above that.", "The remaining notes are on the crystal's structure and ground state.", "An atom of Fe has a shortest bond of 2.20 Å, against 2.04 in the starting structure."]}, "run_times": {"this_property": ["Our DFT code, r²SCAN+U+rVV10 single point with density of states (24 atoms, 36 k-points, 240-point k-mesh for the density of states, spin-polarised): 3.5 min on 16 vCPUs (AMD EPYC)."]}}